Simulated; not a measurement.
{"fragment": "SiH2CH3", "formula": "SiCH5", "covered_by": "CO*, 4 in the cell, or 3.4 a nm²", "face": "CoSi(100)", "about": "Part of a network of reactions for the thermal atomic layer deposition of CoSi on itself. The slab was cut from the crystal at rev-vdW-DF2's lattice (a = 4.419 Å), and is 7.5 Å thick, with its lowest 50% of atoms held and Co and Si outermost. In rev-vdW-DF2 it had the lowest surface energy, by only 1 to 3%, of 29 endings of 6 low-index faces that aren't polar, each in its smallest cell, at chemical potentials midway between those of the film's equilibria with its two neighbouring solids. In rev-vdW-DF2's tests of this slab with Cl, CO and an adatom, a finer k-mesh than the energies' moved an energy of adsorption by up to 0.008 eV (0.5%), a wider cell (where the site was the same) by 0.005 eV (0.3%), and more held layers by 0.01 eV (0.7%), where the percentages are of those energies' mean size. The clean slab has no moment in rev-vdW-DF2, but r²SCAN+rVV10 has a magnetic state that is 20 meV an atom lower, which isn't used.", "method": "Plane-wave PAW DFT in our DFT code. rev-vdW-DF2 made the structures and vibrations, from starts that learned potentials proposed, and r²SCAN+rVV10, optB88-vdW and RPBE are single points on those structures. optB88-vdW is close kin to rev-vdW-DF2, so their agreement shows little. RPBE has no dispersion, so it binds large fragments too weakly, to the slab and to each other. A star marks what is adsorbed. Energies are electronic, with no zero-point energy unless they say so. PET-MAD ran with D3 dispersion. The slab is Co48Si48, with its lowest 48 atoms held, in a cell of 1.17 nm² by 25 Å, with a dipole correction. Its k-mesh is 2×2 shifted for structures and 3×3 for energies, which are extrapolated from a Gaussian smearing of 0.2 eV. Each energy had a search for lower electronic states. rev-vdW-DF2's also tested for a magnet, and the other methods have spin only where it found one. In a bond or a structure the slab's atoms are marked (s) and the layer's (l), and z is from the slab's highest atom under the layer alone. Atoms count as bonded within 1.22 times the sum of their covalent radii plus 0.1 Å, and hollows of different stacking aren't told apart. Wavenumbers are with the slab held still, so by the reduced mass the stretch of a bond to one of its atoms is too low, by up to about half where that atom is much the lighter. The layer is held still too, so the stretch of a heavy atom's bond to one of its light atoms can be several times too low. The layer's copies are spectators, and whatever the equation names is added to them. Every structure has that same count, which stay whole on the slab but are arranged anew, and its energy is taken against the layer alone, as its own search arranged it, which needn't be the lowest way. What is added can squeeze the spectators into the rest of a small cell, which can cost more than on a wide face at this coverage. Only a metal atom that is added, bare or in a complex, may bond to spectators, and not if one of its ligands is their like. Any other bond to one counts as another species, and so as another step. Whether such a layer would form, or last at a process's temperature, isn't tested here.", "the_layer_alone_in_rev-vdW-DF2": {"copies_by_their_bonds": {"C to 1 Co": 4}}, "known_errors": ["Against 9 binding energies of H, O and small molecules on Ru, Rh and Ir, derived from measurements, the mean absolute error was 0.33 eV (29% of the mean size) in rev-vdW-DF2, 0.49 (43%) in r²SCAN+rVV10, 0.33 (29%) in optB88-vdW and 0.29 (25%) in RPBE. In rev-vdW-DF2, all of them were too strong. RPBE's error is mostly that of NH₃ and two alkanes, which it binds too weakly or not at all. In rev-vdW-DF2, 7 differences between them of over 0.2 eV (0.61 on average) were 25% off, and 100% had the right sign. So rev-vdW-DF2 missed our pass mark (0.2 eV and 25%, with differences under 50% off and 85% right in sign). Trends between faces are barely tested. No measured case had a halogen, a precursor or a large ligand, or was on Mo or a compound.", "That check is of clean faces. Among spectators only two values were checked, water's binding among O on Ru and CO's barrier to burning among O on Rh (with 0.44 of a layer, against the measured 0.5), and the mean absolute error was 0.18 eV (20% of the mean size) in rev-vdW-DF2, 0.33 (37%) in r²SCAN+rVV10, 0.18 (21%) in optB88-vdW and 0.27 (30%) in RPBE. These are too few for a pass.", "A lower arrangement may exist. A fragment that is no step's reactant has seldom had such a start.", "Of 161 random states and tops on covered faces, a search twice as long from another seed found one lower by over 0.1 eV for 29 (18%), by 1.12 eV at most, and only a higher one for 25. It found one for 1 of the 2 that had none.", "In 14 random cases with no spin in the narrower cells, VASP's r²SCAN+rVV10 gave the saddles' heights over their two ends within 0.008 eV of this program's on average (1.0% of their mean size), and 0.04 eV at worst."], "search": "The learned potential PET-MAD relaxed 68 starts, and then 32 changes to the lowest. Some were set aside, as it bonded to a spectator (5 starts); it broke up (1 start). Another learned potential relaxed the lowest again. DFT relaxed 5 of the proposed structures.", "reaction": "CH4(g) + SiH4(g) → SiH2CH3* + 1.5 H2(g)", "its_energy_eV": {"covered": {"rev-vdW-DF2": -1.14, "r²SCAN+rVV10": -1.34, "optB88-vdW": -1.0, "RPBE": -0.3, "range": "1.04 eV, 110% of their mean size (0.34 eV without RPBE)", "signs": "agree"}, "clean": {"rev-vdW-DF2": -1.02, "r²SCAN+rVV10": -1.25, "optB88-vdW": -0.86, "RPBE": -0.24}}, "rise_from_the_clean_face_eV": {"rev-vdW-DF2": -0.12, "r²SCAN+rVV10": -0.09, "optB88-vdW": -0.15, "RPBE": -0.05, "range": "0.10 eV, 98% of their mean size (0.06 eV without RPBE)", "signs": "agree"}, "in_rev-vdW-DF2": {"bonded": "Si to 2 Co and 2 Si; H to 1 Co", "bonded_on_the_clean_face": "Si to 2 Co and 2 Si; H to 1 Co", "bonds_to_the_slab_Å": {"Si5–Co(s)": [2.31, 2.39], "Si5–Si(s)": [2.69, 2.92], "H6–Co(s)": [1.58]}, "own_bonds_Å": {"C1–H2": 1.1, "C1–H3": 1.1, "C1–H4": 1.1, "C1–Si5": 1.89, "Si5–H6": 1.74, "Si5–H7": 1.5}, "bader_charge_e": 0.16, "bader_charges_e": {"C1": -0.71, "H2": 0.02, "H3": 0.03, "H4": 0.04, "Si5": 1.87, "H6": -0.44, "H7": -0.64}, "work_function_eV": {"the_layer_alone": 5.53, "with_it": 5.24}, "wavenumbers_cm-1": "80 106 139 181 203 289 450 620 670 692 744 890 1002 1236 1389 1393 1651 2096 2927 3005 3009", "to_the_nearest_spectators_Å": ["H7–C(l) 2.66", "H2–O(l) 3.54", "H2–O(l) 4.21"], "structure_Å": "C1 0.00 0.00 2.81; H2 -0.92 -0.57 2.60; H3 -0.28 1.05 2.96; H4 0.43 -0.37 3.76; Si5 1.34 -0.11 1.48; H6 1.75 -1.80 1.56; H7 2.56 0.46 2.14; Co(s) 1.05 0.65 -0.76; Si(s) 3.21 -0.31 -0.76; Si(s) -0.60 -0.93 -0.20; Co(s) 1.63 -1.84 -0.02; C(l) 5.01 1.40 1.72; O(l) -4.29 -1.60 2.88; O(l) -1.27 -4.75 2.89"}, "run_times": ["a search for a fragment's layers with the learned potential PET-MAD (132 atoms): 5,881 s on 16 vCPUs (AMD EPYC).", "anneals by molecular dynamics, and relaxations with a learned potential, and not DFT (104 atoms): 109 s on one shared H100.", "relaxations with a learned potential, and not DFT, 2 runs (104 to 111 atoms): 1 to 2 s each on one shared H100.", "rev-vdW-DF2 relaxation of a slab in our DFT code, 9 runs (104 to 111 atoms): 105 to 282 s each on 16 vCPUs (AMD EPYC, Intel Xeon).", "rev-vdW-DF2 single point on a slab in our DFT code, with a search for lower electronic states, 4 runs (104 to 111 atoms): 33 to 728 s each on 16 vCPUs (AMD EPYC).", "a search for a fragment's poses with the learned potential PET-MAD (103 atoms): 288 s on 16 vCPUs (AMD EPYC).", "a search for a fragment's poses among spectators with the learned potential PET-MAD (111 atoms): 448 s on 16 vCPUs (AMD EPYC).", "r²SCAN+rVV10 single point on a slab in our DFT code, with a search for lower electronic states, 2 runs (104 to 111 atoms): 136 to 232 s each on 16 vCPUs (AMD EPYC).", "optB88-vdW single point on a slab in our DFT code, with a search for lower electronic states, 2 runs (104 to 111 atoms): 87 to 113 s each on 16 vCPUs (AMD EPYC).", "RPBE single point on a slab in our DFT code, with a search for lower electronic states, 2 runs (104 to 111 atoms): 60 to 71 s each on 16 vCPUs (AMD EPYC).", "rev-vdW-DF2 force constants of an adsorbate by finite differences in our DFT code, 2 runs (111 atoms): 370 to 451 s each on 16 vCPUs (AMD EPYC)."]}